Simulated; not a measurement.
{"material": "GaN with Si on 12.5% of the cation sites and compensating vacancies on 4.17% of the cation sites, stress-free", "series": ["Wurtzites with 6 Si on cation sites and 2 cation vacancies, in a cell of 48 formula units, stress-free: the host changes", "GaN with 6 X on cation sites and 2 cation vacancies, in a cell of 48 formula units, stress-free: the element X changes", "GaN with 3n Si on cation sites and n cation vacancies, in a cell of 48 formula units, stress-free: the number n changes"], "method": "Plane-wave PAW DFT in our DFT code, with static nuclei, in a neutral periodic cell of 48 formula units, Ga40Si6N48. Structures were searched with the learned potential PET-MAD, which also proposed the steps, and relaxed on r²SCAN+rVV10's forces at the k-point (¼, ¼, ¼). Values in r²SCAN, PBEsol and LDA are each relaxed again in that functional, on its own lattice, and HSE06's are single points on the r²SCAN+rVV10 structures. Energies, gaps and charges are taken on four k-points that include Γ, after a search for lower electronic states, which also tries spin in the main method, and in the others if the gap is narrow. A gap is between the last filled and the first empty level there, a defect's included. The smooth cutoff is centred at 570 eV, or 510 eV in HSE06. The cell's size and c/a are free, and it keeps its hexagonal or cubic shape. The cations are in one fixed quasi-random arrangement. Coordinations are Hoppe's effective ones, with their weighted bond lengths. PET-MAD tried each compensating vacancy or guest anion on each site in turn, separately in each stress-free phase. The layered structure is the wurtzite's own cell, relaxed with each column's mean buckling held at zero, so it needn't be a minimum. Rock salt and zinc blende have a quasi-random arrangement of their own. Two cells' levels are lined up by the mean electrostatic potential at their N atoms. There is no vibrational, surface or interface energy.", "known_errors": ["The checks against measurements give mean differences, for r²SCAN+rVV10 unless another method is named. Our marks were set beforehand. A value's is in brackets, and changes between compositions or stresses have to be within 50% of their size, with 80% going the right way.", "The lattice constant a, against AlScN and GaScN films: 0.8% off on 13 values (mark 1%); the changes are 31% off; 9 of 9 go the right way. This met our marks.", "The ratio c/a, against AlScN, AlBN, GaScN and ZnMgO films: 0.9% off on 20 values (mark 1.5%); the changes are 33% off; 12 of 12 go the right way. This met our marks.", "The HSE06 gap, against AlScN, AlBN, AlYN and ZnMgO films: 12% off on 13 values (mark 10%); the changes are 39% off; 7 of 8 go the right way. This missed our marks.", "The dopant's share past which rock salt is lower than wurtzite, against where it first appears in films: 33% off on 4 values (mark 25%). This missed our marks. It's 49% against 35 to 40% in AlScN, 37% against 58% in ZnMgO, and 19% against 30% in AlCrN.", "Other dopants weren't checked, nor the effects of vacancies or strain.", "VASP's r²SCAN+rVV10 differs by 1% on 7 energies (of 339 meV per formula unit on average).", "In undoped crystals, on 33 energies (of 350 meV per formula unit on average), the differences from the RPA are 3% for r²SCAN+rVV10, 5% for r²SCAN, 9% for PBEsol, 6% for LDA and 4% for HSE06.", "A doped cell's stress-free phases are searched twice, the second time harder. So a lower form may remain.", "Another quasi-random arrangement of the dopants changed 36 energies between phases by 5% on average, and 27 meV per formula unit at most."], "energy_over_the_wurtzite_phase_meV_per_formula_unit": {"layered hexagonal (held flat)": {"r²SCAN+rVV10": 434.3, "r²SCAN": 438.8, "PBEsol": 408.9, "LDA": 422.7, "HSE06": 434.0, "methods_agree_on_the_sign": "yes"}, "rock salt": {"r²SCAN+rVV10": 791.1, "r²SCAN": 841.2, "PBEsol": 735.5, "LDA": 749.5, "HSE06": 838.8, "methods_agree_on_the_sign": "yes"}, "zinc blende": {"r²SCAN+rVV10": 13.8, "r²SCAN": 14.5, "PBEsol": 12.4, "LDA": 11.9, "HSE06": 19.5, "methods_agree_on_the_sign": "yes"}}, "lowest_of_these": {"r²SCAN+rVV10": "wurtzite", "r²SCAN": "wurtzite", "PBEsol": "wurtzite", "LDA": "wurtzite", "HSE06": "wurtzite"}, "changes": {"from": "GaN, stress-free", "the layered hexagonal (held flat) phase's energy over the wurtzite phase's, in meV per formula unit": {"r²SCAN+rVV10": -55.9, "r²SCAN": -56.6, "PBEsol": -59.2, "LDA": -64.3, "HSE06": -55.7, "methods_agree_on_the_sign": "yes"}, "the rock salt phase's energy over the wurtzite phase's, in meV per formula unit": {"r²SCAN+rVV10": -100.2, "r²SCAN": -105.9, "PBEsol": -125.0, "LDA": -131.1, "HSE06": -116.3, "methods_agree_on_the_sign": "yes"}, "the zinc blende phase's energy over the wurtzite phase's, in meV per formula unit": {"r²SCAN+rVV10": 0.1, "r²SCAN": 0.5, "PBEsol": 0.8, "LDA": 1.1, "HSE06": 0.6, "methods_agree_on_the_sign": "too close to tell"}, "the wurtzite phase's gap, in eV": {"r²SCAN+rVV10": -0.74, "r²SCAN": -0.74, "PBEsol": -0.72, "LDA": -0.76, "HSE06": -0.7, "methods_agree_on_the_sign": "yes"}, "the wurtzite phase's last filled and first empty levels, in eV": {"HSE06": [0.89, 0.18]}}, "phases": {"wurtzite": {"search": "PET-MAD relaxed 171 starts, of which 171 kept this phase, and r²SCAN+rVV10 refined 17.", "r²SCAN+rVV10": {"a_A": 3.148, "c_A": 5.12, "c_over_a": 1.627, "mean_u": 0.3771, "least_and_most_buckling_of_a_column_A": [0.48, 0.75], "volume_per_cation_site_A3": 21.97, "by_element": {"Ga": {"coordination": 4.0, "bond_A": 1.937, "bader_charge_e": 1.68}, "Si": {"coordination": 3.8, "bond_A": 1.759, "bader_charge_e": 3.14}, "N": {"coordination": 3.7, "bond_A": 1.903, "bader_charge_e": -1.79}}}, "r²SCAN": {"a_A": 3.155, "c_A": 5.131}, "PBEsol": {"a_A": 3.154, "c_A": 5.132}, "LDA": {"a_A": 3.126, "c_A": 5.088}, "gap_eV": {"r²SCAN+rVV10": 1.63, "r²SCAN": 1.62, "PBEsol": 1.17, "LDA": 1.37, "HSE06": 2.56}, "lowest_sites_found": [{"what": "cation vacancy", "bonded_sites": ["N", "N", "N", "N"], "nearest_dopant_A": 3.1, "nearest_vacancy_A": 5.5}, {"what": "cation vacancy", "bonded_sites": ["N", "N", "N", "N"], "nearest_dopant_A": 3.1, "nearest_vacancy_A": 5.5}]}, "layered hexagonal (held flat)": {"r²SCAN+rVV10": {"a_A": 3.254, "c_A": 4.707, "c_over_a": 1.446, "mean_u": 0.5, "least_and_most_buckling_of_a_column_A": [0.0, 0.0], "volume_per_cation_site_A3": 21.59, "by_element": {"Ga": {"coordination": 3.5, "bond_A": 1.927, "bader_charge_e": 1.71}, "Si": {"coordination": 3.8, "bond_A": 1.78, "bader_charge_e": 3.14}, "N": {"coordination": 3.4, "bond_A": 1.899, "bader_charge_e": -1.81}}}, "r²SCAN": {"a_A": 3.254, "c_A": 4.762}, "PBEsol": {"a_A": 3.265, "c_A": 4.699}, "LDA": {"a_A": 3.239, "c_A": 4.647}, "gap_eV": {"r²SCAN+rVV10": 1.99, "r²SCAN": 1.99, "PBEsol": 1.5, "LDA": 1.74, "HSE06": 2.86}, "last_filled_and_first_empty_levels'_shifts_from_the_wurtzite_phase_eV": {"HSE06": [-0.35, -0.05]}}, "rock salt": {"search": "PET-MAD relaxed 179 starts, of which 176 kept this phase, and r²SCAN+rVV10 refined 18.", "r²SCAN+rVV10": {"a_A": 4.177, "volume_per_cation_site_A3": 18.22, "by_element": {"Ga": {"coordination": 5.7, "bond_A": 2.087, "bader_charge_e": 1.76}, "Si": {"coordination": 5.6, "bond_A": 1.918, "bader_charge_e": 3.12}, "N": {"coordination": 5.4, "bond_A": 2.056, "bader_charge_e": -1.86}}}, "r²SCAN": {"a_A": 4.187}, "PBEsol": {"a_A": 4.189}, "LDA": {"a_A": 4.151}, "gap_eV": {"r²SCAN+rVV10": 1.39, "r²SCAN": 1.4, "PBEsol": 0.79, "LDA": 0.79, "HSE06": 2.2}, "last_filled_and_first_empty_levels'_shifts_from_the_wurtzite_phase_eV": {"HSE06": [-0.74, -1.1]}, "lowest_sites_found": [{"what": "cation vacancy", "bonded_sites": ["N", "N", "N", "N", "N", "N"], "nearest_dopant_A": 3.0, "nearest_vacancy_A": 5.1}, {"what": "cation vacancy", "bonded_sites": ["N", "N", "N", "N", "N", "N"], "nearest_dopant_A": 3.0, "nearest_vacancy_A": 5.1}]}, "zinc blende": {"search": "PET-MAD relaxed 171 starts, of which 171 kept this phase, and r²SCAN+rVV10 refined 11.", "r²SCAN+rVV10": {"a_A": 4.444, "volume_per_cation_site_A3": 21.94, "by_element": {"Ga": {"coordination": 3.9, "bond_A": 1.937, "bader_charge_e": 1.66}, "Si": {"coordination": 3.9, "bond_A": 1.761, "bader_charge_e": 3.15}, "N": {"coordination": 3.7, "bond_A": 1.903, "bader_charge_e": -1.78}}}, "r²SCAN": {"a_A": 4.453}, "PBEsol": {"a_A": 4.453}, "LDA": {"a_A": 4.414}, "gap_eV": {"r²SCAN+rVV10": 1.59, "r²SCAN": 1.58, "PBEsol": 1.13, "LDA": 1.33, "HSE06": 2.5}, "last_filled_and_first_empty_levels'_shifts_from_the_wurtzite_phase_eV": {"HSE06": [-0.07, -0.13]}, "lowest_sites_found": [{"what": "cation vacancy", "bonded_sites": ["N", "N", "N", "N"], "nearest_dopant_A": 3.1, "nearest_vacancy_A": 8.3}, {"what": "cation vacancy", "bonded_sites": ["N", "N", "N", "N"], "nearest_dopant_A": 3.1, "nearest_vacancy_A": 8.3}]}}, "r²SCAN+rVV10_structure_of_the_wurtzite_phase": {"cell_A": [[9.443, 0.0, 0.0], [0.0, 10.904, 0.0], [0.0, 0.0, 10.24]], "fractional_positions": {"Ga": "0.0013 0.9984 0.0002; 0.1665 0.2498 0.0020; 0.9991 0.1680 0.2539; 0.1686 0.4178 0.2547; 0.0063 0.9976 0.4999; 0.1688 0.2506 0.4994; 0.9995 0.1648 0.7497; 0.1626 0.4175 0.7476; 0.9977 0.5000 0.9996; 0.1675 0.7492 0.9933; 0.9997 0.6676 0.2567; 0.1687 0.9147 0.2575; 0.9974 0.5078 0.4954; 0.0031 0.6668 0.7431; 0.1694 0.9089 0.7419; 0.3325 0.9985 0.0006; 0.4987 0.2502 0.0001; 0.3365 0.1648 0.2537; 0.5012 0.4221 0.2608; 0.5020 0.2555 0.5032; 0.3324 0.1681 0.7496; 0.3322 0.4989 0.9970; 0.5018 0.7477 0.9983; 0.3300 0.6637 0.2573; 0.5008 0.9139 0.2533; 0.4916 0.7430 0.4964; 0.4974 0.9143 0.7473; 0.6660 0.9992 0.0009; 0.8333 0.2520 0.0007; 0.6658 0.1708 0.2524; 0.6653 0.0004 0.4998; 0.8338 0.2554 0.4971; 0.6669 0.1688 0.7511; 0.8271 0.4175 0.7454; 0.6677 0.5009 0.9974; 0.8324 0.7486 0.9990; 0.8321 0.9156 0.2532; 0.8334 0.7471 0.4948; 0.6643 0.6602 0.7450; 0.8322 0.9144 0.7489", "Si": "0.3302 0.0004 0.4982; 0.5044 0.4203 0.7488; 0.3391 0.5004 0.4959; 0.3328 0.6671 0.7470; 0.8378 0.4198 0.2561; 0.6685 0.6706 0.2558", "N": "0.9992 0.9996 0.1897; 0.1687 0.2500 0.1926; 0.0015 0.1677 0.4410; 0.1798 0.4237 0.4480; 0.0014 0.9966 0.6898; 0.1671 0.2509 0.6886; 0.9992 0.1668 0.9404; 0.1654 0.4165 0.9366; 0.9909 0.4939 0.1906; 0.1681 0.7487 0.1845; 0.9943 0.6678 0.4361; 0.1812 0.9356 0.4401; 0.9967 0.4987 0.6859; 0.1816 0.7388 0.7069; 0.9985 0.6656 0.9379; 0.1681 0.9172 0.9345; 0.3364 0.9981 0.1877; 0.5005 0.2556 0.1890; 0.3387 0.1563 0.4468; 0.4746 0.4126 0.4415; 0.3347 0.0026 0.6739; 0.4979 0.2653 0.6963; 0.3330 0.1655 0.9378; 0.4972 0.4161 0.9255; 0.3343 0.4999 0.1829; 0.5104 0.7410 0.1895; 0.3418 0.6451 0.4391; 0.4844 0.9223 0.4452; 0.3460 0.5052 0.6855; 0.4871 0.7427 0.6909; 0.3383 0.6627 0.9231; 0.4988 0.9150 0.9366; 0.6660 0.0022 0.1909; 0.8311 0.2658 0.1916; 0.6650 0.1687 0.4409; 0.8529 0.4092 0.4185; 0.6629 0.0007 0.6894; 0.8331 0.2493 0.6872; 0.6662 0.1669 0.9403; 0.8323 0.4164 0.9377; 0.6801 0.5082 0.1982; 0.8207 0.7449 0.1892; 0.6617 0.6940 0.4173; 0.8347 0.9209 0.4404; 0.6528 0.4927 0.7033; 0.8294 0.7477 0.6865; 0.6665 0.6662 0.9365; 0.8326 0.9161 0.9390"}}, "run_times": ["one phase's search with PET-MAD, and its r²SCAN+rVV10 relaxations in our DFT code, 6 runs (94 atoms): 571 to 3,266 s each on 8 vCPUs (AMD EPYC).", "one route's r²SCAN+rVV10 relaxations and elastic bands in our DFT code, with starts and steps from PET-MAD (94 atoms): 717 s on 8 vCPUs (AMD EPYC).", "r²SCAN+rVV10 single points in our DFT code, with a search for lower electronic states and Bader charges (94 atoms): 301 s on 16 vCPUs (AMD EPYC).", "the phases, bands and saddle relaxed again in r²SCAN, in our DFT code, with steps from PET-MAD (94 atoms): 1,096 s on 8 vCPUs (AMD EPYC).", "r²SCAN single points in our DFT code, with a search for lower electronic states (94 atoms): 132 s on 16 vCPUs (AMD EPYC).", "the phases, bands and saddle relaxed again in PBEsol, in our DFT code, with steps from PET-MAD (94 atoms): 663 s on 8 vCPUs (AMD EPYC).", "PBEsol single points in our DFT code, with a search for lower electronic states (94 atoms): 70 s on 16 vCPUs (AMD EPYC).", "the phases, bands and saddle relaxed again in LDA, in our DFT code, with steps from PET-MAD (94 atoms): 593 s on 8 vCPUs (AMD EPYC).", "LDA single points in our DFT code, with a search for lower electronic states (94 atoms): 50 s on 16 vCPUs (AMD EPYC).", "HSE06 single points in our DFT code, with a search for lower electronic states (94 atoms): 58 s on one H200."]}